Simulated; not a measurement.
{"formula": "C4H14N2O6S2Zn", "space_group": "C2/c", "property": "band gap", "method": {"name": "HSE06, without phonons or spin–orbit coupling, but for the values that name the coupling", "program": "dft"}, "notes": ["HSE06's band edges were sought on its k-mesh, at points where the ground state's bands lie at or near their edges, and where its own levels pointed to a narrower gap. So a place that symmetry doesn't fix is usually taken from those bands, and is only rough.", "Coordinates of k are in the reciprocal axes of the conventional cell."], "structure": {"cell": {"a": 16.985, "b": 8.548, "c": 8.12, "beta": 106.96}, "sites": [["N", "8f", 0.1028, 0.1383, 0.129], ["H", "8f", 0.0606, 0.2154, 0.0526], ["H", "8f", 0.0908, 0.133, 0.2475], ["H", "8f", 0.0941, 0.0288, 0.0705], ["H", "8f", 0.1635, 0.3139, 0.9168], ["H", "8f", 0.198, 0.2952, 0.2368], ["H", "8f", 0.1939, 0.1173, 0.9069], ["H", "8f", 0.2295, 0.0993, 0.2281], ["Zn", "4e", 0, 0.5219, 0.25], ["C", "8f", 0.1889, 0.1907, 0.1562], ["C", "8f", 0.2058, 0.2233, 0.9864], ["O", "8f", 0.0214, 0.3374, 0.5766], ["O", "8f", 0.0994, 0.415, 0.379], ["O", "8f", 0.093, 0.1434, 0.4609], ["S", "8f", 0.1039, 0.308, 0.5347]], "relaxed_in": "r²SCAN+rVV10", "starting_structure": "a measured one from the Crystallography Open Database"}, "values": {"band_gap_eV": 6.23, "gap_type": "indirect", "valence_top_at": "near k = (0.27, 0, −0.35)", "conduction_bottom_at": "Γ", "least_direct_gap_eV": 6.26, "least_direct_gap_at": "Γ", "band_gap_with_spin_orbit_eV": 6.23}, "ground_state": {"method": "r²SCAN+rVV10", "program": "dft", "energy_above_hull_meV_per_atom": 144, "band_gap_eV": 5.11, "magnetic_order": "none"}, "notes_on_the_results": {"notes": ["At their nearest, the two edges' k-points lie 0.27 Å⁻¹ apart.", "Spin–orbit coupling doesn't change the gap in r²SCAN on this structure, and so is taken not to change HSE06's."], "on_the_method": {"known_error": "In our tests on 19 crystals other than halides to which it gave over 6 eV, HSE06 missed the measured gap, mostly an edge of absorption, by 0.65 eV on average, and was usually too narrow."}}, "run_times": {"this_property": ["HSE06 single point with band energies (58 atoms, 12 k-points, bands at 7 k-points): 51 s on 16 vCPUs (AMD EPYC).", "r²SCAN single point, 2 runs (58 atoms): 9 s (24 k-points) and 16 s (75 k-points) on 16 vCPUs (AMD EPYC).", "r²SCAN single point with band energies, 2 runs (58 atoms, 24 k-points): 16 s (bands at 31 k-points) and 27 s (bands at 60 k-points) on 16 vCPUs (AMD EPYC).", "r²SCAN+SOC single point with band energies (58 atoms, 24 k-points, with a search for the band edges over many further k-points): 50 s on 16 vCPUs (AMD EPYC).", "Together these used 45 vCPU-minutes.", "Of these, the runs added for a study of the band edges with spin–orbit coupling (methods run: r²SCAN, r²SCAN+SOC) used 31 vCPU-minutes.", "A calculation may also rest on runs that weren't added for it."]}}